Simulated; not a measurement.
{"formula": "BaLa2ZnO5", "space_group": "I4/mcm", "property": "point defect", "of": {"defect": "O vacancy", "site": ["O", "4c", 0, 0, 0]}, "method": {"name": "HSE06 supercell at one k-point, with the atoms held where r²SCAN left them after a search in PBEsol, and corrected for its size", "program": "VASP 6.6.1, with our DFT code for the band gap and the permittivities, and pydefect 0.10.1 for the correction", "known_error": "Seven anion vacancies' levels were 0.5 eV from measured ones on average."}, "notes": ["The remaining notes are on the crystal's structure and ground state.", "The gap in r²SCAN is typically 20 to 30% too narrow, by our tests."], "caution": "Some of these results are doubtful; see the notes after them.", "structure": {"cell": {"a": 6.905, "c": 11.588}, "sites": [["Ba", "4a", 0, 0, 0.25], ["La", "8h", 0.1747, 0.6747, 0], ["Zn", "4b", 0, 0.5, 0.25], ["O", "4c", 0, 0, 0], ["O", "16l", 0.1452, 0.6452, 0.3661]], "relaxed_in": "r²SCAN", "starting_structure": "a measured one from the Crystallography Open Database"}, "values": {"host_band_gap_eV": 4.65, "stable_charges": [2, 0], "further_charges_may_be_stable": true, "transition_levels": [{"charges": "+2/0", "above_valence_band_eV": 3.03, "below_conduction_band_eV": 1.63}]}, "ground_state": {"method": "r²SCAN", "program": "our DFT code", "energy_above_hull_meV_per_atom": 0, "magnetic_order": "none"}, "notes_on_the_results": {"notes": ["Charges from +2 to 0 were calculated, in a supercell of 72 atoms whose images lie 9.8 Å apart. There, at one mean-value k-point, away from Γ, VASP relaxed eight defect structures with PBEsol, and then, with r²SCAN, the best at each charge that the defect held. A relaxation stops, often at its first step in the second functional, once it is predicted to gain under 4 meV more in the first or 8 meV in the second, and that gain is counted. One that runs out of steps may have up to 50 meV left. The size correction (after Kumagai and Oba) uses a static permittivity of 25 to 34 by axis. Of two sites it is on the one that is lowest at a charge of +2, by 0.75 eV in PBEsol. Its other charges were started only there, and on another site its levels may differ.", "VASP then ran HSE06 on three of the defect's structures and on the perfect cell, with the atoms held. Those are the states that were stable in r²SCAN or might become so, and the hybrid hasn't tested any other charge. The valence-band top is the perfect cell's highest level, moved by r²SCAN's step from its k-point to the true top, and the gap of 4.7 eV is HSE06's by our DFT code.", "As the Fermi level rises through the gap, the defect's charge goes from +2 to 0. (+2/0) lies 3.03 eV above the valence-band top and 1.63 eV below the conduction-band bottom. It takes more than one electron at once (negative U), and there the charge +1 lies 0.13 eV higher. No negative state was found to be stable in the gap.", "Counting from the valence-band top, the study from r²SCAN's energies, in the same gap, has (+2/0) at 2.96 eV.", "At a charge of +2, its 4 nearest La (at first 2.55 Å away) move about 0.15 Å outwards, its 2 nearest Ba (at first 2.90 Å away) move about 0.1 Å outwards, and its 8 nearest O (at first 3.07 Å away) move about 0.2 Å inwards. At a charge of 0, one O atom nearby moves 3.0 Å, into the empty site (so that the vacancy is then on that atom's site), and then has 4 La at 2.53 to 2.59 Å, 2 Ba at 2.87 to 2.99 Å and 4 O at 3.02 to 3.05 Å.", "Much of the conduction-band bottom lies on La, whose 4f levels r²SCAN misplaces, so the defect's levels are less sure than usual. No run was made at a negative charge, since the search stops where PBEsol shows no level of the defect's own for more electrons, so such a state isn't ruled out.", "At a charge of 0 the vacancy has moved from the site that is named to a neighbouring one, which may be of another kind. Only the nearest neighbours are listed, so longer bonds may be left out.", "HSE06 often makes so wide a gap too narrow, by a few tenths of an eV or, in the widest, by over 2 eV, so levels may lie further from one edge or both than is given, and one just inside the true gap may be missed."]}, "run_times": {"this_property": ["Our DFT code, r²SCAN single point (18 atoms, 32 k-points): 10 s on 4 vCPUs (AMD EPYC).", "Our DFT code, HSE06 single point with band energies (18 atoms, 16 k-points, bands at 1 k-point): 37 s on 16 vCPUs (AMD EPYC).", "Our DFT code, r²SCAN single point with band energies (18 atoms, 75 k-points, bands at 4 k-points): 11 s on 4 vCPUs (AMD EPYC).", "Our DFT code, r²SCAN DFPT Γ-point phonons, permittivity and Born charges with their ground state (18 atoms, 32 k-points, further k-points of its own for the field's response): 23 s on 16 vCPUs (AMD EPYC).", "pydefect, finite-size charge corrections, 10 runs: 2 to 5 s each on 4 vCPUs, summing to 30 s.", "Its runs, timed or not, include those on the perfect crystal, and the semilocal search for the defect's structures."]}}